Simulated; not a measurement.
{"formula": "LiAc2Pt4Si3", "space_group": "P-4m2", "property": "orbital make-up of the electronic states", "method": {"name": "r²SCAN, with Löwdin's projections of the states", "program": "our DFT code", "known_error": "In our tests on 61 crystals, our DFT code and VASP agreed within 0.05 eV on a centre and 1 point on a share nine times in ten, but another choice of orbitals often changes a share by 10 to 60% of itself, and typically moves a centre by 0.1 eV, or by 0.3 for an early metal's d and 0.7 for a metal's p."}, "notes": ["Our DFT code projects the states on free atoms' orbitals, made orthogonal by Löwdin's method, and our own script averages over energy, so counts and shares are approximate.", "A shell's centre is the mean energy of the middle 80% of its filled states, over all its element's atoms, and its marks are the means around their 10% and 90% points. Its count includes its share of the bonds, so a formally empty shell has one too.", "Energies are from the Fermi level, and states are counted down to −12 eV, or −17 for Ac 6d and Si 3p. A shell may have gaps between its marks, so its centre is a mean and needn't be a level. Weight in a distant band can pull a mark far out, and the centre too.", "Densities of states are of both spins, and are converged to about 5%, except beside narrow peaks and in dips. Those at the Fermi level are averaged over about 0.1 eV, so beside a steep edge they take in its tail.", "The rest of the states lies in shells that aren't named, such as most elements' outer s, or in no orbital, as between the atoms. Most metals' empty p shells aren't projected on, so their neighbours' counts and shares take in part of that weight.", "The d shell of Ac is wide enough to take in part of the neighbours' states, so its weight in the filled states and at the Fermi level can be too high.", "The f shell of Ac is empty in the free atom, so its count is mixed in from other states, and its weight in the filled states and at the Fermi level depends much on the projection.", "These states are calculated without spin–orbit coupling, which would split Pt 5d."], "values": {"filled_shells": {"Ac 6d": {"electrons_per_atom": 2.3, "centre_eV": -3.29, "lower_mark_eV": -8.3, "upper_mark_eV": -0.3}, "Ac 5f": {"electrons_per_atom": 0.5, "centre_eV": -3.38, "lower_mark_eV": -7.8, "upper_mark_eV": -0.4}, "Pt 5d": {"electrons_per_atom": 9.0, "centre_eV": -3.8, "lower_mark_eV": -5.5, "upper_mark_eV": -2.1}, "Si 3p": {"electrons_per_atom": 2.8, "centre_eV": -3.69, "lower_mark_eV": -6.9, "upper_mark_eV": -0.5}}, "states_at_the_fermi_level_per_eV_per_atom": 0.5, "mean_states_per_eV_per_atom_in_ranges_from_the_fermi_level": {"−1.5 to 0 eV": 0.49, "−0.3 to 0 eV": 0.48, "0 to 0.3 eV": 0.39, "0 to 1.5 eV": 0.42}, "shares_at_the_fermi_level_percent": {"Ac 6d": 27, "Si 3p": 27, "Pt 5d": 25, "Ac 5f": 4, "the rest": 17}, "states_at_the_fermi_level_per_eV_per_atom_of_its_element": {"Ac 6d": 0.68, "Ac 5f": 0.11, "Pt 5d": 0.31, "Si 3p": 0.45}}, "structure": {"cell": {"a": 4.356, "c": 10.087}, "sites": [["Li", "1a", 0, 0, 0], ["Ac", "2g", 0, 0.5, 0.2441], ["Pt", "1c", 0.5, 0.5, 0.5], ["Pt", "1d", 0, 0, 0.5], ["Pt", "2g", 0, 0.5, 0.8695], ["Si", "1b", 0.5, 0.5, 0], ["Si", "2g", 0, 0.5, 0.6242]], "relaxed_in": "r²SCAN", "starting_structure": "a calculated one from the Alexandria database"}, "ground_state": {"method": "r²SCAN", "program": "our DFT code", "energy_above_hull_meV_per_atom": 0, "magnetic_order": "none"}, "notes_on_the_results": {"notes": ["Within 1.5 eV of the Fermi level the density of states, per eV and atom and averaged over about 0.1 eV, is highest (0.73) at −0.45 eV. It stays above half of that from −0.97 to +0.18 eV. Within 1.5 eV of the Fermi level it is lowest (0.27) at the lower end of that range."]}, "run_times": {"this_property": ["Our DFT code, r²SCAN single point with density of states (10 atoms, 256 k-points, 1,575-point k-mesh for the density of states): 56 s on 16 vCPUs (Intel Xeon)."]}}